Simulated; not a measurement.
{"formula": "MgCd2Se2S", "space_group": "Cmc2_1", "property": "Seebeck coefficient against doping and temperature", "of": {"carriers": "electrons"}, "method": {"name": "Boltzmann equation at a constant relaxation time, on r²SCAN's bands with spin–orbit coupling and without rVV10", "program": "The DFT code and BoltzTraP2 26.3.1", "known_error": "In our only tests with gaps over 1 eV in r²SCAN, on three oxides and TiCoSb, whose gaps reach 2.2 eV, it fell short of all 14 measured coefficients, typically by a third."}, "notes": ["BoltzTraP2 interpolated the bands from 103 k-points that symmetry leaves distinct, and misses further points near the edges by about 1 meV.", "Each mass is that of one parabolic band with as many electrons and the same conductivity or Seebeck coefficient.", "The values without an axis are for grains of all orientations side by side.", "While one sign of carrier conducts, the coefficient depends on how the relaxation time changes with energy, and not on its length. The second set of values has scattering in proportion to the density of states, which in doped crystals missed measurements by more, nearly always falling short, and sometimes had the wrong sign.", "The highest power factor is sought among the dopings of 10¹⁷ to 10²¹ per cm³ that give the coefficient the carriers' own sign, and leave the Fermi level within 0.5 eV of the gap.", "Doping only moves the Fermi level in the static crystal's bands, which is crude at 10²¹ per cm³. Phonon drag and polarons are left out, and whether the crystal can be so doped or so heated isn't calculated.", "The remaining notes are on the crystal's structure and ground state.", "The gap in r²SCAN+rVV10 is typically 20 to 30% too narrow, by our tests."], "caution": "Some of these results are doubtful; see the notes after them.", "values": {"net_doping_per_cm3": [1e+18, 1e+19, 1e+20, 1e+21], "seebeck_coefficient_microvolt_per_K": {"300 K": [-274, -107, -28, null], "600 K": [-365, -179, -56, null], "900 K": [-420, -229, -83, null]}, "seebeck_coefficient_with_scattering_by_density_of_states_microvolt_per_K": {"300 K": [-225, -72, -11, null], "600 K": [-311, -131, -23, null], "900 K": [-363, -174, -38, null]}, "seebeck_coefficient_by_axis_microvolt_per_K": {"a": {"300 K": [-274, -107, -28, null], "600 K": [-364, -179, -56, null], "900 K": [-420, -229, -82, null]}, "b": {"300 K": [-274, -107, -28, null], "600 K": [-365, -179, -56, null], "900 K": [-420, -229, -83, null]}, "c": {"300 K": [-275, -108, -28, null], "600 K": [-365, -180, -57, null], "900 K": [-421, -230, -83, null]}}, "conductivity_over_relaxation_time_1e18_per_ohm_m_s": {"300 K": [0.15, 1.4, 11, null], "600 K": [0.14, 1.4, 11, null], "900 K": [0.13, 1.3, 11, null]}, "conductivity_over_relaxation_time_by_axis_1e18_per_ohm_m_s": {"a": {"300 K": [0.15, 1.4, 11, null], "600 K": [0.14, 1.4, 11, null], "900 K": [0.13, 1.3, 11, null]}, "b": {"300 K": [0.15, 1.4, 11, null], "600 K": [0.14, 1.3, 11, null], "900 K": [0.13, 1.3, 11, null]}, "c": {"300 K": [0.15, 1.5, 12, null], "600 K": [0.14, 1.4, 11, null], "900 K": [0.14, 1.3, 11, null]}}, "fermi_level_above_the_conduction_band_bottom_eV": {"300 K": [-0.01, 0.08, 0.37, null], "600 K": [-0.09, 0.06, 0.36, null], "900 K": [-0.18, 0.01, 0.35, null]}, "conductivity_mass_in_electron_masses": {"300 K": [0.19, 0.2, 0.25, null], "600 K": [0.2, 0.21, 0.25, null], "900 K": [0.21, 0.22, 0.26, null]}, "seebeck_mass_in_electron_masses": {"300 K": [0.18, 0.18, 0.2, null], "600 K": [0.18, 0.19, 0.2, null], "900 K": [0.19, 0.19, 0.21, null]}, "highest_power_factor_over_relaxation_time_1e10_W_per_m_K2_s": {"300 K": 1.7, "600 K": 4.7, "900 K": 8.3}, "doping_at_that_power_factor_per_cm3": {"300 K": 6e+18, "600 K": 2e+19, "900 K": 4e+19}, "seebeck_coefficient_at_that_power_factor_microvolt_per_K": {"300 K": -136, "600 K": -135, "900 K": -136}, "gap_of_these_bands_eV": 1.94}, "structure": {"cell": {"a": 12.679, "b": 7.286, "c": 6.844}, "sites": [["Mg", "4a", 0, 0.153, 0], ["Cd", "8b", 0.1608, 0.3266, 0.4818], ["Se", "8b", 0.1607, 0.327, 0.869], ["S", "4a", 0, 0.1538, 0.3571]], "relaxed_in": "r²SCAN+rVV10", "starting_structure": "a calculated one from the Alexandria database"}, "ground_state": {"method": "r²SCAN+rVV10", "program": "dft", "energy_above_hull_meV_per_atom": 42, "magnetic_order": "none"}, "notes_on_the_results": {"notes": ["The bands have a gap of 1.94 eV, against a gap of 2.02 eV without spin–orbit coupling.", "Within 0.3 eV of their bottom, the conduction bands have minima at Γ (one valley).", "A null Seebeck coefficient at one doping is where the Fermi level would lie over 0.5 eV beyond the gap, which wasn't calculated."]}, "run_times": {"this_property": ["r²SCAN single point, 2 runs (12 atoms): 14 s (36 k-points) and 30 s (120 k-points) on 4 vCPUs (AMD EPYC).", "r²SCAN single point with band energies, 2 runs (12 atoms, 36 k-points): 13 s (bands at 4 k-points) and 38 s (bands at 55 k-points) on 4 vCPUs (AMD EPYC).", "r²SCAN+SOC single point with band energies, 4 runs (12 atoms, 36 k-points): from 16 s (bands at 4 k-points) to 35 s (bands at 58 k-points) on 16 vCPUs (AMD EPYC), summing to 1.7 min.", "BoltzTraP2, band interpolation and Boltzmann transport (12 atoms, 16 bands, 103 irreducible k-points): 8 s on 4 vCPUs (AMD EPYC).", "BoltzTraP2, band interpolation and search for valleys (12 atoms, 16 bands, 103 irreducible k-points): 7 s on 4 vCPUs (AMD EPYC).", "Together these used 35 vCPU-minutes."]}}